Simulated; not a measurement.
{"subject": "Segregation of Mo in place of Co to the coincidence interface of Si-terminated CoSi2(111) with Ru(0001)", "series": ["Guests in place of Co at the coincidence interface of Si-terminated CoSi2(111) with Ru(0001), in which the guest changes", "Mo in place of Co at the interfaces of CoSi2 (fluorite), in which the other material or the faces that meet changes"], "method": "Plane-wave PAW r²SCAN, at a cutoff of 510 eV, with no spin–orbit coupling, zero-point energy or entropy. The periodic cell has 157 sites and one guest for every 0.86 nm² of the interface, 9.9 Å from its images. Its size is fixed, and its second interface, whose atoms are held, is 15.3 Å away across the CoSi2. The learned potential PET-MAD proposed forms at the interface from 54 starts. r²SCAN relaxed 6 of those forms, mostly the likeliest to be lowest. The perfect crystal, in a cell of 96 sites, was searched likewise. Throughout, the perfect crystal included, the guest replaces one Co atom. It may prefer another sort of site, which isn't compared here. A guest beside a vacancy wasn't tried, and a large one may lie lower there. Nor was it tried on the sites of the Ru or inside that, where it may lie lower. Relaxations ran to 0.015 eV/Å, looser than the program's default, on 4 k-points with a Gaussian smearing of 0.25 eV. Each energy is a single point on 27 k-points, at a smearing of 0.15 eV, with a search for lower electronic states, extrapolated to no smearing. In those the program solves a few k-points and interpolates to the rest, which isn't its default, and the search's trials take a coarser mesh. The other cells' meshes are about as dense. The other methods are such single points on r²SCAN's lowest structures, scaled to their own volume of CoSi2: PBEsol (390 eV, lengths × 0.9993) and RPBE (390 eV, lengths × 1.0144). Neighbours are an element's atoms up to 1.25 times as far as its nearest. A segregation energy is a form's energy less that of the guest's lowest form in the perfect crystal, so a negative one means that the interface binds it. Whether the guest would dissolve or precipitate isn't tested.", "known_errors": "In our tests on 6 cases at interfaces, twice the area moved the lowest segregation energy by 0.04 eV on average (8% of the mean size, and at most 0.11 eV), and the change in the work of separation by 0.07 eV on average (8% of the mean size, and at most 0.18 eV). Harder searches on other potentials found a form over 0.05 eV lower, in the bulk or at the interface, in none of 20 random cases, and on the faces in 4 of 20. None of those tests had a compound wire or SiO2. ", "lab_check": "Too few measurements could be compared to pass or fail our segregation energies at interfaces. Against the only one, a loosely measured enthalpy at Al's interface with Al₂O₃, r²SCAN bound the guest too weakly, by 57% of the measured size.", "clean_interface": {"method": "r²SCAN", "surface_cells_of_wire_and_partner": [7, 13], "angle_between_their_shortest_lattice_vectors_deg": 5.2, "wire_strain_percent": 0, "partner_principal_strains_percent": [2.0, 2.0], "wire_thickness_A": 15.3, "partner_thickness_A": 8.5, "wire_atoms_in_a_full_layer": 21, "wire_atoms_added_at_the_interface": 0, "wires_outer_layers": [{"atoms": 21, "spacing_from_the_partners_first_layer_A": 2.6}], "pairs_across_the_interface": {"Co-Ru": {"shortest_A": 2.7, "within_3.26_A": {"pairs_per_nm2": 17.5, "mean_A": 2.77}}, "Si-Ru": {"shortest_A": 2.28, "within_3.08_A": {"pairs_per_nm2": 29.2, "mean_A": 2.61}}}, "a_layer_of_the_wire": "It has 3 planes, over which its values are means. The outermost plane is 1.89 Å from the partner's first layer.", "work_of_separation_J_m2": 3.85, "work_of_parting_one_layer_within_the_wire_J_m2": 3.13, "found_by": "learned potentials' searches over translations and the number of the wire's formula units, with the lowest forms relaxed in r²SCAN. The orientation and termination were chosen, and the interface was kept sharp."}, "in_the_perfect_crystal": [{"form": "off its site, with one Co site left empty 2.5 Å away", "r²SCAN": {"site_without_the_guest": {"neighbours": "8 Si at a mean 2.30 Å", "Voronoi_volume_A3": 10.6}, "guest_off_that_site_A": 2.53, "guest_to_neighbours_A": {"Si": [2.39, 2.4, 2.4, 2.4, 2.52, 2.52, 2.52, 2.52], "Co": [2.69, 2.69, 2.69, 2.69, 2.72]}, "guest_Voronoi_volume_A3": 11.4, "largest_move_of_the_host_A": 0.19, "guest_Bader_charge_e": 0.11}}], "at_the_interface": [{"form": "in place of Co, 1.3 Å from the plane (the roomiest site)", "such_places_per_nm2": 1.17, "r²SCAN": {"site_without_the_guest": {"neighbours": "7 Si at a mean 2.44 Å and 3 Ru at a mean 2.82 Å", "Voronoi_volume_A3": 12.8}, "guest_to_neighbours_A": {"Si": [2.54, 2.54, 2.54, 2.56, 2.56, 2.56, 2.65], "Ru": [2.79, 2.8, 2.8]}, "guest_Voronoi_volume_A3": 14.4, "largest_move_of_the_host_A": 0.24, "guest_Bader_charge_e": 0.31, "segregation_energy_eV": -1.68}}, {"form": "in place of Co, 1.4 Å from the plane", "such_places_per_nm2": 3.5, "r²SCAN": {"site_without_the_guest": {"neighbours": "7 Si at a mean 2.35 Å and 3 Ru at a mean 2.77 Å", "Voronoi_volume_A3": 11.2}, "guest_off_that_site_A": 0.32, "guest_to_neighbours_A": {"Si": [2.38, 2.47, 2.48, 2.5, 2.62, 2.67, 2.73], "Ru": [2.72, 2.82, 2.82], "Co": [3.12, 3.17]}, "guest_Voronoi_volume_A3": 13.5, "largest_move_of_the_host_A": 0.44, "guest_Bader_charge_e": 0.2, "segregation_energy_eV": -1.18}}, {"form": "off its site, 3.0 Å from the plane, with one Co site (the tightest) left empty 2.4 Å away", "such_places_per_nm2": 3.5, "r²SCAN": {"site_without_the_guest": {"neighbours": "7 Si at a mean 2.26 Å and 1 Ru at a mean 2.73 Å", "Voronoi_volume_A3": 10.6}, "guest_off_that_site_A": 2.44, "guest_to_neighbours_A": {"Si": [2.39, 2.39, 2.41, 2.44, 2.48, 2.49, 2.51, 2.59], "Co": [2.71, 2.73, 2.75, 2.82, 2.87]}, "guest_Voronoi_volume_A3": 11.6, "largest_move_of_the_host_A": 0.55, "guest_Bader_charge_e": 0.07, "segregation_energy_eV": -0.77}}], "lowest_form": {"segregation_energy_eV": {"r²SCAN": -1.68, "PBEsol": -1.61, "RPBE": -1.59}, "agreement": "The methods agree on the sign. In r²SCAN, PBEsol and RPBE the interface binds the guest. They span 0.09 eV, or 5% of the largest."}, "cohesion": {"method": "The cell is parted between its two materials by 13 Å of vacuum, with a dipole correction, and relaxed. The change in the work of separation is the guest's energy on the faces less that in its lowest form at the interface (Rice and Wang's measure), so a positive one strengthens it and a negative one embrittles it. This is ideal brittle parting, with no plasticity, and it matters only as far as the guest gathers there. r²SCAN relaxed 5 of the potential's forms on the faces. The two materials stay joined at the cell's second interface.", "lab_check": "This sort missed its lab check, of the sign of a guest's effect on adhesion. With the guest in the lowest form that counted on either face, r²SCAN (in some cases r²SCAN+rVV10) had the right sign in 12 of 13 cases where it lowers a measured adhesion, and in 6 of 11 where it raises one (3 of 11 before we found values on oxides' faces unsound, and stopped counting them). With the guest kept on the wire's face those were 9 of 13 and 9 of 11. Most of the measurements are loose, and a bare face can be far more reactive than a real one.", "with_the_guest_on_the_face_of_the_wire": {"form": "in place of Co, 0.2 Å beneath the outermost plane of the face of CoSi2", "r²SCAN": {"site_without_the_guest": {"neighbours": "7 Si at a mean 2.28 Å"}, "guest_off_that_site_A": 0.68, "guest_to_neighbours_A": {"Si": [2.37, 2.42, 2.42, 2.53, 2.65, 2.65, 2.67], "Co": [3.2, 3.22, 3.93, 3.97]}, "largest_move_of_the_host_A": 0.52, "guest_Bader_charge_e": 0.08, "change_in_work_function_eV": -0.25, "segregation_energy_eV": -0.78}, "change_in_work_of_separation_eV_per_guest": {"r²SCAN": 0.9, "PBEsol": 1.08, "RPBE": 1.03}, "at_this_coverage": {"r²SCAN": {"J_m2": 0.17, "percent_of_the_clean_work": 4.4}}, "agreement": "The methods agree on the sign. In r²SCAN, PBEsol and RPBE it raises the work of separation of the interface. They span 0.18 eV, or 17% of the largest."}, "with_the_guest_on_the_face_of_the_other_material": {"form": "1.6 Å beyond the outermost plane of the face of Ru, with one Co site left empty on the other face", "r²SCAN": {"site_without_the_guest": {"neighbours": "7 Si at a mean 2.29 Å"}, "guest_to_neighbours_A": {"Ru": [2.33, 2.34, 2.34]}, "largest_move_of_the_host_A": 0.16, "guest_Bader_charge_e": 0.51, "change_in_work_function_eV": -0.64, "segregation_energy_eV": 0.22}, "change_in_work_of_separation_eV_per_guest": {"r²SCAN": 1.89, "PBEsol": 2.09, "RPBE": 2.0}, "at_this_coverage": {"r²SCAN": {"J_m2": 0.35, "percent_of_the_clean_work": 9.2}}, "agreement": "The methods agree on the sign. In r²SCAN, PBEsol and RPBE it raises the work of this parting, which isn't the easiest. They span 0.20 eV, or 10% of the largest."}, "notes_on_the_results": {"doubts": ["The clean CoSi2 parts more easily within itself, so this isn't where the joint would break, and its own atoms may also gain by staying on the other face."]}}, "structure": {"about": "The lowest form at the interface, relaxed in r²SCAN, in Å, from the guest outwards. The interface is normal to z.", "cell": [[9.396, 3.255, 0.0], [-7.517, 6.51, 0.0], [5.638, -1.085, 23.791]], "atoms": "Mo 0.00 0.00 0.00; Si -2.08 -1.43 0.28; Si -0.19 2.52 0.28; Si 2.28 -1.09 0.28; Si -1.86 1.22 -1.26; Si -0.11 -2.22 -1.26; Si 1.99 1.01 -1.26; Si 0.01 0.00 -2.65; Ru -1.21 -0.89 2.35; Ru 1.39 -0.60 2.35; Ru -0.16 1.51 2.35; Co -3.71 0.13 -0.24; Co 1.75 -3.29 -0.24; Co 1.98 3.16 -0.24; Ru -2.91 1.25 2.22; Ru 0.38 -3.15 2.22; Ru 2.54 1.90 2.22; Co -2.09 -3.40 -0.72; Co -1.89 3.52 -0.72; Co 4.00 -0.11 -0.72; Co -1.87 1.07 -3.54; Co 0.02 -2.15 -3.54; Co 1.87 1.09 -3.53; Si -3.61 2.41 0.27; Si -0.27 -4.33 0.27; Si 3.90 1.93 0.27; Si -3.75 -2.00 -1.39; Si 0.15 4.26 -1.39; Si 3.62 -2.25 -1.39; Ru 4.07 -0.35 2.07; Si -3.73 0.06 -2.70; Si 1.82 -3.27 -2.70; Si 1.93 3.21 -2.70; Ru 0.18 -1.64 4.34; Ru -1.50 0.68 4.34; Ru 1.34 0.97 4.34; Ru -3.99 -1.11 2.17; Ru 2.97 -2.90 2.17; Ru 1.04 4.02 2.17; Si -1.88 -3.25 -2.94; Si -1.87 3.26 -2.94; Si 3.76 0.00 -2.94; Si -1.84 -1.06 -4.34; Si 1.86 -1.07 -4.34; Si 0.01 2.14 -4.34; Ru -2.64 -1.89 4.27; Ru -0.31 3.24 4.27; Ru 2.97 -1.34 4.27; Co -3.75 -2.11 -3.62; Co 0.05 4.32 -3.62; Co 3.72 -2.20 -3.62; Si 5.64 -1.08 0.49; Si -5.63 1.09 -1.15; Ru -5.63 1.09 1.58; Ru -3.05 2.92 4.24; Ru -1.00 -4.10 4.24; Ru 4.06 1.19 4.24; Ru -4.24 0.42 4.27; Ru 1.77 -3.88 4.27; Ru 2.49 3.47 4.27; Si -3.76 2.14 -4.32; Si -1.87 1.09 -5.85; Si 0.00 -2.17 -5.85; Si 1.88 1.08 -5.85; Ru -1.33 -0.96 6.28; Ru 1.51 -0.67 6.27; Ru -0.17 1.64 6.28; Co -5.63 1.09 -3.44; Ru 5.79 -2.81 2.07; Co -1.87 -1.07 -6.64; Co 1.87 -1.08 -6.64; Co 0.01 2.16 -6.64; Ru 5.64 -1.08 4.20; Ru -2.95 1.34 6.36; Ru 0.33 -3.22 6.36; Ru 2.64 1.90 6.36; Si -5.65 -1.05 -4.32; Si 5.64 -1.08 -4.36; Si -3.75 -2.16 -5.90; Si 0.01 4.33 -5.90; Si 3.75 -2.17 -5.90; Ru 7.06 -0.09 2.07; Si 0.01 0.00 -7.42; Ru 4.25 -0.41 6.35; Ru 3.05 -2.92 6.39; Co -3.77 2.16 -6.60; Si -5.63 1.09 -5.80; Si -1.86 -3.25 -7.35; Si -1.88 3.25 -7.35; Si 3.76 0.02 -7.35; Si -3.76 0.01 -7.40; Ru -1.36 0.60 8.28; Ru 0.17 -1.48 8.28; Ru 1.21 0.89 8.28; Ru 5.35 2.08 6.39; Ru -5.63 1.09 6.43; Co -5.63 -1.06 -6.60; Co 5.64 -1.08 -6.62; Si -7.48 2.18 -4.32; Ru -2.53 -1.89 8.39; Ru -0.37 3.15 8.39; Ru 5.76 -2.62 6.35; Ru 2.92 -1.24 8.39; Si -1.88 -1.04 -8.93; Si 1.85 -1.11 -8.93; Si 0.04 2.15 -8.93; Ru 6.92 -0.21 6.35; Ru 4.00 1.13 8.43; Ru -4.12 0.39 8.54; Ru 1.74 -3.76 8.54; Ru 2.40 3.38 8.54; Co 0.00 0.00 -9.74; Si -5.64 3.25 -7.40; Si -3.78 2.17 -8.89; Co -7.50 2.16 -6.60; Ru 4.55 -3.61 8.43; Co -1.83 -3.23 -9.63; Co -1.87 3.21 -9.63; Co 3.72 0.02 -9.63; Co -3.77 0.05 -9.73; Si -7.50 0.00 -7.40; Si -5.62 -1.06 -8.89; Si 5.64 -1.08 -8.90; Si -2.09 1.16 10.36; Si 0.05 -2.39 10.36; Si 2.06 1.24 10.36; Co 0.01 0.00 10.67; Ru 5.64 -1.08 9.01; Si -1.87 1.06 -10.53; Si 0.03 -2.15 -10.53; Si 1.86 1.10 -10.53; Ru 8.53 -2.41 6.39; Si -3.76 -2.16 -10.34; Si 3.65 -2.35 10.34; Co 3.79 -0.10 10.83; Co -5.67 3.22 -9.73; Si 5.54 1.28 10.34; Si -3.75 4.34 -10.34; Si -7.50 2.14 -8.89; Si -5.63 1.09 10.35; Co -3.78 0.06 11.23; Co 1.85 -3.31 11.23; Co 1.95 3.26 11.23; Ru 8.38 -0.77 8.43; Si -1.85 -1.07 11.79; Si 0.00 2.14 11.79; Si 1.86 -1.07 11.79; Si -5.63 1.09 -10.58; Co -7.47 -0.01 -9.73; Si -1.85 -3.20 -11.86; Si -1.84 3.22 -11.86; Si 3.71 0.00 -11.86; Co 5.72 -3.18 10.83; Si 7.74 -2.18 10.34; Si 5.64 -1.08 11.80; Co 7.42 0.03 10.83; Si -9.39 1.09 -10.34"}, "run_times": ["relaxations with the learned potential PET-MAD, which propose the guest's sites, 3 runs (96 to 157 atoms): 198 to 378 s each on 16 vCPUs (AMD EPYC, Intel Xeon).", "r²SCAN relaxation, 13 runs (96 to 157 atoms): 70 to 1,308 s each on 8 vCPUs (AMD EPYC, AMD EPYC 9755, Intel Xeon).", "r²SCAN single point, with a search for lower electronic states, in the DFT code, 2 runs (96 atoms): 469 to 477 s each on 8 vCPUs (AMD EPYC).", "PBEsol stresses of the perfect crystal, for its lattice, in the DFT code (3 atoms): 6 s on 16 vCPUs (AMD EPYC).", "PBEsol single point, with a search for lower electronic states, in the DFT code, 2 runs (96 atoms): 176 to 405 s each on 8 vCPUs (AMD EPYC, Intel Xeon).", "RPBE stresses of the perfect crystal, for its lattice, in the DFT code (3 atoms): 6 s on 16 vCPUs (AMD EPYC).", "RPBE single point, with a search for lower electronic states, in the DFT code, 2 runs (96 atoms): 163 to 203 s each on 8 vCPUs (AMD EPYC).", "r²SCAN single point, with a search for lower electronic states, in the DFT code, 6 runs (157 atoms): 959 to 2,066 s each on 16 vCPUs (AMD EPYC, Intel Xeon).", "PBEsol single point, with a search for lower electronic states, in the DFT code, 2 runs (157 atoms): 432 to 888 s each on 16 vCPUs (Intel Xeon).", "PBEsol single point, with a search for lower electronic states, in the DFT code (157 atoms): 26 s on one H200.", "RPBE single point, with a search for lower electronic states, in the DFT code, 2 runs (157 atoms): 403 to 1,054 s each on 16 vCPUs (AMD EPYC, Intel Xeon).", "RPBE single point, with a search for lower electronic states, in the DFT code (157 atoms): 28 s on one H200.", "r²SCAN relaxation (157 atoms): 15 s on one H200.", "r²SCAN relaxation, 7 runs (157 atoms): 336 to 678 s each on 16 vCPUs (AMD EPYC, Intel Xeon, Intel Xeon 6975P-C).", "r²SCAN relaxation (157 atoms): 16 s on one H100.", "r²SCAN single point, with a search for lower electronic states, in the DFT code, 2 runs (157 atoms): 80 to 87 s each on one H100.", "PBEsol single point, with a search for lower electronic states, in the DFT code, 3 runs (157 atoms): 32 to 47 s each on one H100.", "RPBE single point, with a search for lower electronic states, in the DFT code, 3 runs (157 atoms): 30 to 37 s each on one H100."]}